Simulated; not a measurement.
{"formula": "Cd3SnCl8", "space_group": "R-3m", "property": "spin–orbit splittings at the band edges", "method": {"name": "r²SCAN with spin–orbit coupling", "program": "dft", "known_error": "In our tests on 11 semiconductors with no atom heavier than tellurium, r²SCAN's split-off energies were typically 5% under the measured ones (in Carrier and Wei, arXiv:cond-mat/0403409), while its gaps are usually too narrow, and its spin splittings have had only one test against measurement (Sakano et al., arXiv:1205.3005)."}, "notes": ["The bands, and so the gap, were made self-consistent with spin–orbit coupling, with no atom moved.", "The crystal has an inversion, which with time reversal keeps every level twofold, so no band's spins are split.", "Coordinates of k are in the reciprocal axes of the conventional cell.", "The remaining notes are on the crystal's structure and ground state.", "The gap of a halide in r²SCAN+rVV10 is typically 25 to 35% too narrow, by our tests."], "values": {"r²SCAN_gap_without_the_coupling_eV": 2.72, "r²SCAN_gap_with_the_coupling_eV": 2.72, "valence_top_at": "near k = (0.25, 0.46, 0.54)", "conduction_bottom_at": "Γ", "valence_spin_splitting_meV": 0, "valence_spin_splitting_coefficient_α_eV_Å": 0, "conduction_spin_splitting_meV": 0, "conduction_spin_splitting_coefficient_α_eV_Å": 0}, "structure": {"cell": {"a": 7.879, "c": 17.366}, "sites": [["Cd", "9d", 0.5, 0, 0.5], ["Sn", "3b", 0, 0, 0.5], ["Cl", "6c", 0, 0, 0.2487], ["Cl", "18h", 0.156, 0.844, 0.0833]], "relaxed_in": "r²SCAN+rVV10", "starting_structure": "a calculated one from the Alexandria database"}, "ground_state": {"method": "r²SCAN+rVV10", "program": "dft", "energy_above_hull_meV_per_atom": 37, "magnetic_order": "none"}, "notes_on_the_results": {"notes": ["Without the coupling, neither edge is a threefold level that lies clear of the other bands, so no split-off energy is given."]}, "run_times": {"this_property": ["r²SCAN single point, 2 runs (12 atoms): 11 s (3×3×3 k-mesh) and 14 s (5×5×5 k-mesh) on 4 vCPUs (Intel Xeon).", "r²SCAN single point with band energies, 2 runs (12 atoms, 3×3×3 k-mesh): 15 s (bands at 21 k-points) and 25 s (bands at 50 k-points) on 4 vCPUs (Intel Xeon).", "r²SCAN+SOC single point with band energies (12 atoms, 3×3×3 k-mesh, with a search for the band edges over many further k-points): 18 s on 16 vCPUs (Intel Xeon).", "Together these used 9.1 vCPU-minutes."]}}